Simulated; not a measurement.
{"formula": "VMn2Co5", "space_group": "I4/mmm", "property": "magnetic moments under pressure", "method": {"name": "r²SCAN, from cells of slightly less and more volume with the shape and atoms relaxed, at 0 K", "program": "dft", "known_error": "In our tests of r²SCAN on three strongly magnetic metals, the net moment's fall with pressure was within 12% of the measured one in two of them, but three times too small in YFe₂, and in 29 crystals whose d ln m/d ln V was 1 or more, another meta-GGA found no magnetic order in half, and typically differed by a factor of two in the rest."}, "notes": ["The remaining notes are on the crystal's structure and ground state.", "r²SCAN puts the magnetic metals Cr, Fe and Co too low in energy beside many of their compounds, so one that has been made can seem unstable, most of all where that element is among its competing phases.", "r²SCAN can give a metal moments that are too large, or that the real one lacks, and can choose the wrong order."], "structure": {"cell": {"a": 4.049, "c": 11.524}, "sites": [["V", "2a", 0, 0, 0], ["Mn", "4e", 0, 0, 0.2508], ["Co", "2b", 0, 0, 0.5], ["Co", "8g", 0, 0.5, 0.1192]], "relaxed_in": "r²SCAN", "starting_structure": "a calculated one from the Alexandria database"}, "values": {"log_moment_slope_with_log_volume": 0.78, "hydrostatic_bulk_modulus_GPa": 166}, "ground_state": {"method": "r²SCAN", "program": "dft", "energy_above_hull_meV_per_atom": 39, "magnetic_order": "ferrimagnetic"}, "notes_on_the_results": {"notes": ["With 2% less and more volume (steps of 0.02 in ln V), and the shape and atoms relaxed, in the same magnetic order, the pressure changes by +3.46 and −3.16 GPa, which is a bulk modulus of 166 GPa. Each 1% of volume changes a by 0.30% and c by 0.39%.", "The integral of the spin density's size, which is 2.20 μB per atom, changes by −1.59% when squeezed and by +1.52% when stretched, so d ln m/d ln V is 0.78. The net moment changes by −0.191 and +0.162 μB per formula unit."]}, "run_times": {"this_property": ["r²SCAN relaxation in a fixed cell, 5 runs (8 atoms, 864 k-points, spin-polarised): from 11 s (1 step) to 31 s (3 steps) on 16 vCPUs (Intel Xeon), summing to 1.9 min."]}}